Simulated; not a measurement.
{"formula": "LaAlO3", "space_group": "Pm-3m", "property": "Raman spectrum", "method": {"name": "harmonic modes at Γ, from force constants and Born charges by perturbation theory in r²SCAN", "program": "The DFT code, with our own scripts for the modes and their symmetries", "known_error": "In our tests on 40 insulators, half of 110 measured Raman lines were met within 1.4%, and nine in ten within 7%."}, "notes": ["The remaining notes are on the crystal's structure and ground state.", "A measured crystal that otherwise matches it is reported with a distortion to a lower symmetry, which the calculated one lacks.", "The gap in r²SCAN is typically 20 to 30% too narrow, by our tests."], "caution": "Some of these results are doubtful; see the notes after them.", "values": {"lines_allowed_by_symmetry": 0, "strongest_line_cm-1": null, "strongest_line_percent_of_area": null, "strongest_line_efficiency_1e-9_per_cm_per_sr": 0, "total_efficiency_1e-9_per_cm_per_sr": 0, "lines": [], "optical_modes_by_where_symmetry_allows_them": {"infrared": "3T1u", "neither Raman nor infrared": "T2u"}, "mean_electronic_permittivity": 4.45}, "measured": ["Measured on LaAlO3 (phase not stated): electronic permittivity 4.", "Measured on LaAlO3 (perovskite, R-3c): electronic permittivity 4.51 (single crystal, FTIR reflectivity with factorized TO-LO fit)."], "structure": {"cell": {"a": 3.787}, "sites": [["La", "1a", 0, 0, 0], ["Al", "1b", 0.5, 0.5, 0.5], ["O", "3c", 0, 0.5, 0.5]], "relaxed_in": "r²SCAN", "starting_structure": "a calculated one from the Materials Project"}, "ground_state": {"method": "r²SCAN", "program": "dft", "energy_above_hull_meV_per_atom": 0, "magnetic_order": "none"}, "notes_on_the_results": {"notes": ["There is no first-order Raman line. Weaker scattering by pairs of phonons isn't calculated.", "Its harmonic spectrum, by frozen waves, has a mode of 106i cm⁻¹ at R, so the crystal may distort at 0 K, and all of this is for the undistorted structure."]}, "run_times": {"this_property": ["r²SCAN DFPT Γ-point phonons, permittivity and Born charges with their ground state (5 atoms, 256 k-points): 46 s on 4 vCPUs (Intel Xeon)."]}}